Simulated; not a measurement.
{"formula": "LaNbGe", "space_group": "P4/nmm", "property": "optical response and colour of a metal", "method": {"name": "r²SCAN", "program": "dft", "known_error": "In our tests on 21 metals, its reflectance near 633 nm missed the measured one by 4 percentage points in the median, but by 19 to 28 in copper, TiN and AuAl₂, and in an earlier test by 38 in VN."}, "notes": ["The spectrum is that of independent particles, without local fields or spin–orbit coupling. The free electrons' damping isn't calculated, but taken as 0.1 eV. The transitions between bands are smeared by 0.1 eV, and their lifetimes, which would smooth peaks and dips, are left out.", "A reflectance is a flat surface's at normal incidence, and the colour is that of its mirror reflection in daylight. They and ε are means over polarisations. The film is free-standing and has that mean ε, and the sunlight is AM1.5G. The sphere is far smaller than the wavelength, and a value for a range is a mean over photon energy.", "These are the figures of the magnetic order that is given, and can change much with that order. The plasma energy and colour can be far off if the moments are false. r²SCAN misplaces the f levels of La, so the transitions from or to them are unreliable.", "The lowest plasmon is taken as the first energy at which ε₁ rises through zero with an ε₂ under 2, or under 5 if that zero is sharp. The strongest peak of energy loss can lie far higher. Over 8 eV ε₁ often grazes zero, so the plasmon can be many eV wide, and another zero could have counted. Its energy hasn't been tested against measurement.", "The remaining notes are on the crystal's structure and ground state.", "r²SCAN can give a metal moments that are too large, or that the real one lacks, and can choose the wrong order."], "caution": "The crystal's structure or ground state is in some doubt; see the notes after the results.", "values": {"unscreened_plasma_energy_of_free_electrons_eV": 3.38, "least_unscreened_plasma_energy_over_polarisations_eV": 1.74, "polarisation_of_plasmon_and_onset": "across c", "lowest_plasmon_eV": 14.82, "interband_onset_eV": null, "reflectance_percent": {"450 nm": 52, "550 nm": 52, "633 nm": 50, "650 nm": 51}, "permittivity_at_633_nm": {"ε1": 8.3, "ε2": 21}, "interband_ε2": {"0.5 eV": 22, "0.75 eV": 18, "1 eV": 17, "1.25 eV": 17, "1.5 eV": 19, "2 eV": 21, "3 eV": 14, "5 eV": 8.1}, "colour_CIELAB": {"L*": 77, "a*": -2, "b*": -1, "C*": 2}, "sunlight_absorbed_by_an_opaque_piece_percent": 49, "daylight_through_a_10_nm_film_percent": 20, "width_of_hyperbolic_range_eV": 0.0, "absorption_of_a_small_sphere_in_water_um2_per_um3": {"400 to 700 nm": 12, "700 to 1350 nm": 4.6}, "mean_interband_ε2_from_800_to_2500_nm": 18}, "structure": {"origin_choice": 2, "cell": {"a": 4.096, "c": 8.527}, "sites": [["La", "2c", 0.25, 0.25, 0.3509], ["Nb", "2a", 0.75, 0.25, 0], ["Ge", "2c", 0.25, 0.25, 0.7823]], "relaxed_in": "r²SCAN", "starting_structure": "a calculated one from the Alexandria database"}, "ground_state": {"method": "r²SCAN", "program": "dft", "energy_above_hull_meV_per_atom": 39, "magnetic_order": "ferromagnetic", "kind_of_order_is_decided_in_this_method": false}, "notes_on_the_results": {"notes": ["The free electrons' plasma energy is 3.38 eV (4.0 across c and 1.7 along c). The plasmon is given for light polarised across c, where the crystal conducts best. That polarisation's ε₁ first rises through zero at 0.92 eV, but with an ε₂ of 17 that is too damped to count as a plasmon. The lowest zero that is sharp, or has little loss, is the plasmon at 14.82 eV.", "Up to 8 eV, the mean ε₂ of the transitions between bands has local peaks of 22 at 0.5 eV and 23 at 2.3 eV. For light polarised across c, the ε₂ of the transitions between bands is already over 1 at 0.3 eV, the lowest energy that is looked at, so no onset is given. A clear window, in which it stays under 1 just above the plasmon, is looked for only where the plasmon lies under 5 eV.", "At 633 nm, depending on the polarisation, it reflects 53% across c and 44% along c, a contrast of 9 points.", "The absorption of a small sphere of it in water has no strong, clear peak between 0.5 and 5 eV, but rises to 56 μm² per μm³ by 5 eV. The sphere's plasmon needs ε₁ near −3.5 and a small ε₂.", "From 2.51 eV to 3.42 eV, ε₁ is negative for one polarisation and positive for another, and that is the widest of several such stretches. But to count as hyperbolic it has to be larger in size than ε₂ in both, and no such range is 0.05 eV wide. Within that stretch it comes nearest at 2.92 eV, where ε is −2.9 + 16i across c and 3.1 + 14i along c.", "The remaining notes are on the crystal's structure and ground state.", "The magnetic order is undecided, since a rougher run with opposed spins, which are slight within the atomic spheres, ended near or below parallel spins and wasn't followed up."]}, "run_times": {"this_property": ["r²SCAN single point with independent-particle optics (6 atoms, 576 k-points, 115 bands, k·p interpolation between the k-points, spin-polarised): 1.9 min on 4 vCPUs (AMD EPYC)."]}}